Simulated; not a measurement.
{"formula": "Ba2GaBi3", "space_group": "Pmm2", "property": "plasma frequency and Fermi velocity", "method": {"name": "r²SCAN+rVV10", "program": "The DFT code and BoltzTraP2 26.3.1", "known_error": "In our tests on 28 metals, its plasma frequencies missed the measured ones by 13% in the median and were mostly too high, most of all in the magnets Fe and FeSn, at 1.7 and 2.6 times the measured."}, "notes": ["BoltzTraP2 interpolated the bands from 392 irreducible k-points. The sums over the Fermi surface are at 300 K, without spin–orbit coupling. The plasma frequency is Drude's, unscreened. All electrons are taken to have one mean free path λ, which isn't calculated. Correlations that make electrons heavier are left out."], "structure": {"cell": {"a": 4.837, "b": 4.977, "c": 9.258}, "sites": [["Ba", "1a", 0, 0, 0], ["Ba", "1b", 0, 0.5, 0.4917], ["Ga", "1c", 0.5, 0, 0.6674], ["Bi", "1c", 0.5, 0, 0.3661], ["Bi", "1d", 0.5, 0.5, 0.1447], ["Bi", "1d", 0.5, 0.5, 0.807]], "relaxed_in": "r²SCAN+rVV10", "starting_structure": "a calculated one from the Alexandria database"}, "values": {"plasma_frequency_eV": 2.93, "rms_fermi_velocity_1e5_m_per_s": 4.9, "resistivity_times_mean_free_path_1e-16_ohm_m2": 30.1, "lowest_plasma_frequency_eV": 2.79, "highest_plasma_frequency_eV": 3.04, "resistivity_times_mean_free_path_along_best_axis_1e-16_ohm_m2": 27.6, "resistivity_times_mean_free_path_along_worst_axis_1e-16_ohm_m2": 32.5}, "ground_state": {"method": "r²SCAN+rVV10", "program": "dft", "energy_above_hull_meV_per_atom": 102, "magnetic_order": "none"}, "notes_on_the_results": {"notes": ["The plasma frequency is 3.04 eV along b, 2.97 along a and 2.79 along c, with a root mean square of 2.93. On their own k-mesh, these sums have 0.51 states per eV and atom at the Fermi level.", "The resistivity times λ is 27.6 × 10⁻¹⁶ Ω m² along b, 30.5 along a and 32.5 along c, with a harmonic mean of 30.1."]}, "run_times": {"this_property": ["r²SCAN+rVV10 single point with band energies (6 atoms, 192 k-points, bands at 72 k-points): 14 s on 4 vCPUs (AMD EPYC).", "r²SCAN+rVV10 single point with band energies, 4 runs (6 atoms, 192 k-points): from 11 s (bands at 165 k-points) to 21 s (bands at 320 k-points) on 16 vCPUs (AMD EPYC), summing to 63 s.", "BoltzTraP2, band interpolation and Boltzmann transport, 3 runs (6 atoms, 3 bands): from 3 s (72 irreducible k-points) to 5 s (392 irreducible k-points) on 4 vCPUs (AMD EPYC), summing to 11 s.", "Together these used 18 vCPU-minutes."]}}